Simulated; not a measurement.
{"formula": "NaGdO2", "space_group": "I4_1/amd", "property": "magnetocrystalline anisotropy and orbital moments", "method": {"name": "r²SCAN with spin–orbit coupling, in the projected form, by second variation, and then self-consistently", "program": "dft", "known_error": "On insulators of Gd and Eu in our tests, the results that passed our checks missed the measured anisotropy by up to 0.4 meV for each such atom. r²SCAN has no unique form for spins that can tilt. On 60 random magnets with small cells, in the DFT code but with older PAW data and coarser k-meshes, the spin–orbit part in its multicollinear form, which we trust less, differed from the projected form's by a median of 21%, and had the other sign for 6."}, "notes": ["In the calculated order, spins are opposed in all of the Gd–Gd pairs at 3.50 Å and in none at 4.65 Å. The real crystal's pattern can be another.", "A half-filled f shell has next to no orbital moment, so its own anisotropy is small. In our tests on gadolinium and on compounds of it and of europium, the results that passed our checks missed the measured anisotropy by up to 0.4 meV for each such atom in insulators, in r²SCAN, and by up to 1.8 in metals, in PBEsol.", "The anisotropy is for 0 K, and includes the dipolar energy. We haven't tested the orbital moments against measurements.", "The remaining notes are on the crystal's structure and ground state.", "The gap in r²SCAN is typically 20 to 30% too narrow, by our tests.", "r²SCAN can choose the wrong magnetic order, or give one to a crystal that really has none."], "caution": "Some of these results are doubtful; see the notes after them.", "structure": {"origin_choice": 2, "cell": {"a": 4.652, "c": 10.472}, "sites": [["Na", "4a", 0, 0.75, 0.125], ["Gd", "4b", 0, 0.25, 0.375], ["O", "8e", 0, 0.25, 0.153]], "relaxed_in": "r²SCAN", "starting_structure": "a measured one from the Crystallography Open Database"}, "values": {"anisotropy_constant_MJ_per_m3": -0.69, "anisotropy_energy_meV_per_magnetic_atom": -0.25, "easy_plane_at_right_angles_to": "c", "direction_is_clear_of_the_known_error": false, "orbital_moments_μB": {"spins along c": {"Gd": 0.016}, "spins along a": {"Gd": 0.017}}}, "ground_state": {"method": "r²SCAN", "program": "dft", "energy_above_hull_meV_per_atom": 0, "magnetic_order": "antiferromagnetic"}, "notes_on_the_results": {"notes": ["Spin–orbit coupling is added to the collinear state by second variation, and then self-consistently. In r²SCAN the spin moments within atomic spheres are Gd ±6.86 μB. Without spin–orbit coupling, and on a rough k-mesh, the gap is about 4.4 eV. With the coupling, the narrowest in the self-consistent runs is 4.34 eV.", "The spins come out lying in the plane at right angles to c. Along c they cost 0.245 meV per magnetic atom more, so K = −0.69 MJ/m³, to within about 0.03 from the k-points and their smearing. K is less than semilocal functionals can miss by for half-filled f shells, so which direction is easier isn't settled.", "In meV per magnetic atom, the energy along a less that along c is made of −0.115 from spin–orbit coupling in second variation, +0.000 from making it self-consistent and −0.131 from the dipolar fields between the atoms (without a sample's shape). Half the change in each element's spin–orbit energy is Na +0.000, Gd −0.102, O −0.005. That splits what two elements cause together equally between them, and would add up to the first part if second order were exact.", "Orbital moments are means over a site's atoms, projected on orthogonalised (Löwdin) atomic orbitals, in second variation, and positive where parallel to the atom's spin.", "The dipolar part is summed over the spin density of the run without spin–orbit coupling. It leaves out each atom's field on itself, taking an atom to be all the points that lie nearest to it. With touching spheres as the atoms, it would be −0.132 meV per magnetic atom, in place of −0.131.", "In its projected form, r²SCAN sees the spin density only along the direction that is being tested, so a tilt of the spins away from that direction has no exchange field.", "The finest k-mesh has 600 points, with a smearing of 0.05 eV. The directions are compared by their free energies at that smearing. The PAW data and the cutoff, of 594 eV, are the defaults of the DFT code."]}, "run_times": {"this_property": ["r²SCAN single point (8 atoms, 75 k-points, spin-polarised): 13 s on 8 vCPUs (Intel Xeon).", "NumPy and SciPy, dipolar sum over the spin density: 4 s on 8 vCPUs (Intel Xeon).", "r²SCAN single point with force-theorem magnetic anisotropy, continued from the converged state (8 atoms, 75 k-points, 600-point k-mesh for the non-self-consistent bands, spin-polarised): 61 s on 8 vCPUs (Intel Xeon).", "r²SCAN+SOC single point, 2 runs (8 atoms, 600 k-points, non-collinear): 1.9 to 3.3 min each on 8 vCPUs (Intel Xeon).", "Together these used 53 vCPU-minutes."]}}